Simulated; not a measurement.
{"formula": "Ba2CoUO6", "space_group": "Fm-3m", "property": "band gap", "method": {"name": "HSE06, without phonons or spin–orbit coupling, but for the values that name the coupling", "program": "dft", "known_error": "In our tests on 44 magnetic insulators of 3d metals, HSE06 missed the measured gap, mostly an edge of absorption, by 0.7 eV on average, and was usually too wide."}, "notes": ["Whether the gap is direct is judged in the zone of the magnetic cell, which is twice as large as the crystal's primitive cell and folds its bands.", "Excitations within a partly filled d shell can absorb light far below this gap.", "That is with the moments along c, and is only an estimate, since a magnet's band edges may be other states in the two methods.", "The remaining notes are on the crystal's structure and ground state.", "r²SCAN+U can choose the wrong magnetic order, or give one to a crystal that really has none."], "structure": {"cell": {"a": 8.395}, "sites": [["Ba", "8c", 0.25, 0.25, 0.25], ["Co", "4a", 0, 0, 0], ["U", "4b", 0.5, 0.5, 0.5], ["O", "24e", 0.252, 0, 0]], "relaxed_in": "r²SCAN+U (U = 2.3 eV on Co and 1 eV on uranium)", "starting_structure": "a calculated one from the Materials Project"}, "values": {"band_gap_eV": 2.98, "gap_type": "direct", "least_direct_gap_eV": 2.98, "band_gap_with_spin_orbit_eV": 2.73, "sizes_of_the_largest_moments_within_atomic_spheres_μB": {"Co": 2.63}}, "ground_state": {"method": "r²SCAN+U", "program": "dft", "energy_above_hull_meV_per_atom": 0, "band_gap_eV": 1.78, "band_gap_with_spin_orbit_eV": 1.53, "magnetic_order": "antiferromagnetic"}, "notes_on_the_results": {"notes": ["The gap with spin–orbit coupling is HSE06's, less the 0.25 eV that the coupling takes from the gap in r²SCAN+U on this structure."]}, "run_times": {"this_property": ["HSE06 single point with band energies (20 atoms, 24 k-points, bands at 6 k-points, spin-polarised): 7.2 min on 16 vCPUs (AMD EPYC)."]}}